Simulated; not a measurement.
{"formula": "Ag3Hf3S8", "space_group": "R-3m", "property": "plasma frequency and Fermi velocity", "method": {"name": "r²SCAN", "program": "The DFT code and BoltzTraP2 26.3.1", "known_error": "In our tests on 28 metals, its plasma frequencies missed the measured ones by 13% in the median and were mostly too high, most of all in the magnets Fe and FeSn, at 1.7 and 2.6 times the measured."}, "notes": ["BoltzTraP2 interpolated the bands from 189 irreducible k-points. The sums over the Fermi surface are at 300 K, without spin–orbit coupling. The plasma frequency is Drude's, unscreened. All electrons are taken to have one mean free path λ, which isn't calculated. Correlations that make electrons heavier are left out."], "structure": {"cell": {"a": 7.521, "c": 18.87}, "sites": [["Ag", "3a", 0, 0, 0], ["Ag", "6c", 0, 0, 0.3774], ["Hf", "9d", 0.5, 0, 0.5], ["S", "6c", 0, 0, 0.2421], ["S", "18h", 0.1553, 0.8447, 0.0917]], "relaxed_in": "r²SCAN", "starting_structure": "a calculated one from the Alexandria database"}, "values": {"plasma_frequency_eV": 1.65, "rms_fermi_velocity_1e5_m_per_s": 2.44, "resistivity_times_mean_free_path_1e-16_ohm_m2": 46.4, "lowest_plasma_frequency_eV": 1.49, "highest_plasma_frequency_eV": 1.94, "resistivity_times_mean_free_path_along_best_axis_1e-16_ohm_m2": 36.9, "resistivity_times_mean_free_path_along_worst_axis_1e-16_ohm_m2": 53.3}, "ground_state": {"method": "r²SCAN", "program": "dft", "energy_above_hull_meV_per_atom": 33, "magnetic_order": "none"}, "notes_on_the_results": {"notes": ["The plasma frequency is 1.49 eV in the ab plane and 1.94 along c, with a root mean square of 1.65. On their own k-mesh, these sums have 0.39 states per eV and atom at the Fermi level.", "The resistivity times λ is 53.3 × 10⁻¹⁶ Ω m² in the ab plane and 36.9 along c, with a harmonic mean of 46.4."]}, "run_times": {"this_property": ["r²SCAN single point with band energies, 5 runs (14 atoms, 196 k-points): from 6 s (bands at 32 k-points) to 90 s (bands at 320 k-points) on 16 vCPUs, summing to 3.4 min.", "BoltzTraP2, band interpolation and Boltzmann transport, 3 runs (14 atoms, 4 bands): from 3 s (32 irreducible k-points) to 3 s (189 irreducible k-points) on 4 vCPUs, summing to 9 s.", "Together these used 54 vCPU-minutes."]}}